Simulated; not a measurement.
{"formula": "Ag", "space_group": "Fm-3m", "property": "relaxed structure and formation energy", "method": {"name": "r²SCAN", "program": "dft", "known_error": "On elements in our tests, it missed measured volumes by 1.5% on average. Its competing phases and elements may have used any of our builds. Put on one zero, their energies agreed within 0.13 meV per atom in nine of ten, but about one magnetic run in fifty ended in another state."}, "notes": ["A learned potential took the relaxation's first steps, and DFT finished it. No distortion of lower symmetry was looked for, except any that an order of spins or orbitals brings, so the crystal may be unstable against one.", "The hull is built from a list of measured and predicted phases of these elements, in the same method. Most of those were relaxed by a learned potential and then loosely by DFT, which in a few left the potential's cell as it was.", "In our tests the cohesive energies of 22 transition metals missed by 0.4 eV per atom on average, and a compound carries its elements' errors in proportion.", "The states at the Fermi level are averaged over about 0.1 eV.", "The formation energy is relative to fcc Ag."], "values": {"formation_energy_eV_per_atom": 0.0, "energy_above_hull_meV_per_atom": 0, "cohesive_energy_eV_per_atom": 2.87, "band_gap_eV": 0.0, "states_at_fermi_level_per_eV_per_atom": 0.26, "unenhanced_sommerfeld_coefficient_mJ_per_K2_per_mol_of_atoms": 0.61, "density_g_per_cm3": 10.36, "volume_Å3_per_atom": 17.3, "magnetic_order": "none", "dimensions_of_bonding": 3, "is_polar": false, "nearest_neighbours_Å": {"Ag–Ag": 2.9}, "neighbours": {"Ag": "12 Ag at 2.90 Å [cuboctahedron]"}}, "measured": ["Measured at 293 K: a = 4.086 Å (Suh et al., Journal of Materials Science, 1988; COD 9013045). The relaxed volume is 1.4% larger.", "The measured cohesive energy is 2.96 eV per atom, with the zero-point energy taken out (quoted by Jana and Śmiga, arXiv:2611.38481, 2026).", "The measured positron lifetime in the perfect crystal is 131 ps (quoted by Zhang et al., arXiv:1505.00340, 2015).", "The measured bulk modulus is 104 GPa, at 300 K, by ultrasonic pulse-echo, on a single crystal (Chang and Himmel, UCRL-16697, 1966).", "The measured isotropic shear modulus is 29.5 GPa, as a Voigt–Reuss–Hill average, from single-crystal elastic constants (assessed by Chen and Sundman, Acta Materialia, 2001).", "The measured isotropic Young's modulus is 82.5 GPa, at 293 K (assessed by Smith and Fickett, Journal of Research of the National Institute of Standards and Technology, 1995).", "The measured isotropic Poisson's ratio is 0.369, from single-crystal elastic constants (assessed by Chen and Sundman, Acta Materialia, 2001).", "The measured longitudinal speed of sound is 3.71 km/s (quoted by Marsh, LASL Shock Hugoniot Data, 1980).", "The measured transverse speed of sound is 1.66 km/s (quoted by Marsh, LASL Shock Hugoniot Data, 1980).", "The measured Debye temperature is 227 K, from the heat capacity (quoted by Smith and Fickett, Journal of Research of the National Institute of Standards and Technology, 1995).", "The measured melting point is 1234 K (quoted by Naplekov and Yanovsky, arXiv:2508.06308, 2025).", "The measured heat capacity is 25.35 J/(K·mol of atoms), at 298.2 K (quoted by Smith and Fickett, Journal of Research of the National Institute of Standards and Technology, 1995).", "The measured standard entropy is 42.56 J/(K·mol of atoms), at 298.2 K (quoted by Smith and Fickett, Journal of Research of the National Institute of Standards and Technology, 1995).", "The measured linear thermal expansion is 19.2 × 10⁻⁶/K, at 293 K, from a compilation of the literature (assessed by Corruccini and Gniewek, NBS Monograph 29, 1961).", "The measured Grüneisen parameter is 2.34, at about 298 K, from expansion, elasticity and heat capacity (assessed by Hofmeister, Materials, 2021).", "The measured plasma energy is 9.01 eV, from infrared optical properties (assessed by Ordal et al., Applied Optics, 1985).", "The measured Sommerfeld coefficient is 0.64 mJ/K² per mole of formula units, below 3 K, from the heat capacity (quoted by Borchert et al., Inorganic Chemistry, 2026).", "The measured work function is 4.27 eV, by ultraviolet photoelectron spectroscopy, on a polycrystalline foil (Wei et al., arXiv:1105.2853, 2011).", "The measured work function is 4.38 eV, on the (100) face, from the secondary-electron cut-off, on a single crystal (Krajňák et al., arXiv:2312.08233, 2023).", "The measured work function is 4.1 ± 0.15 eV, on the (110) face (quoted by Patra et al., arXiv:1702.08515, 2017).", "The measured work function is 4.48 eV, on the (111) face, from the secondary-electron cut-off, on a single crystal (Krajňák et al., arXiv:2312.08233, 2023).", "The measured change of volume on melting is 5.02%, from the melting curve's slope, on 99.95% pure silver (Garnier et al., arXiv:cond-mat/0403556, 2004).", "The measured elastic constants are C₁₁ = 124 GPa, C₁₂ = 94 GPa and C₄₄ = 46.4 GPa, at 300 K, by ultrasonic pulse-echo, on a single crystal (Chang and Himmel, UCRL-16697, 1966).", "A measured cohesive energy includes spin–orbit coupling, which usually lowers it, and which matters only with heavier elements. Zero-point motion, which a calculated one leaves out, lowers it too, unless that has been taken out.", "Measured: Sommerfeld coefficient 0.67 mJ/(K²·mol of atoms) (low-temperature calorimetry).", "Measured: Sommerfeld coefficient 0.645 mJ/(K²·mol of atoms) (low-temperature heat capacity).", "Measured: Sommerfeld coefficient 0.644 mJ/(K²·mol of atoms) (low-temperature heat capacity).", "Measured: band gap 0 eV (a metal, no gap).", "Measured: cohesive energy 284 kJ/mol.", "Measured: cohesive energy 3 eV per atom (fcc).", "Measured: cohesive energy 284 kJ/mol (heat of sublimation).", "Measured: density 10.5 g/cm³ (bulk).", "Measured: density 10490 kg/m³ (>99% pure).", "Measured: density 10.492 g/cm³ (polycrystal, 293 K, vacuum-distilled).", "Measured: volume 17.05 Å³/atom (293 K, diffraction).", "Measured: volume 16.87 Å³/atom (diffraction)."], "structure": {"cell": {"a": 4.105}, "sites": [["Ag", "4a", 0, 0, 0]], "relaxed_in": "r²SCAN", "before_relaxation": {"source": "a calculated one from the Open Quantum Materials Database", "space_group": "I4/mmm", "cell": {"a": 2.998, "c": 3.846}, "sites": [["Ag", "2a", 0, 0, 0]]}}, "notes_on_the_results": {"notes": ["The crystal's relaxation began in space group I4/mmm with 1 atom in the primitive cell, and ended within 0.03 Å of the higher symmetry of space group Fm-3m.", "Another structure of this formula, one from the Materials Project in space group P6_3/mmc, lies 1 meV per atom above the crystal, which counts as a tie, and has nearly the same volume.", "The relaxed crystal is itself among the listed phases, one from the Materials Project, and the Materials Project or the COD lists a sample in its space group.", "No lower state came from starting with parallel spins."]}, "run_times": {"relaxation_and_ground_state": ["The learned potential PET-MAD, first guess at the structure, which DFT may not use (1 atom): 9 s on 4 vCPUs (AMD EPYC).", "r²SCAN single point, 3 runs (1 atom): from 4 s (8×8×8 k-mesh, spin-polarised) to 6 s (2,800 k-points, spin-polarised, light settings) on 4 vCPUs (AMD EPYC), summing to 14 s.", "r²SCAN relaxation, 3 runs (1 atom): from 7 s (17×17×17 k-mesh, 3 steps) to 16 s (23×23×23 k-mesh, 5 steps) on 4 vCPUs (AMD EPYC), summing to 33 s.", "r²SCAN single point with band energies (1 atom, 2,400 k-points, bands at 955 k-points): 8 s on 4 vCPUs (AMD EPYC).", "Together these used 4.3 vCPU-minutes."]}}